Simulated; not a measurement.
{"formula": "K2CoO3", "space_group": "Cmcm", "property": "relaxed structure and formation energy", "method": {"name": "r²SCAN+U (U = 2.3 eV on Co)", "program": "dft", "known_error": "On oxides and halides with a U in our tests, it missed measured formation enthalpies by 0.03 eV per atom and volumes by 1% on average. Its competing phases and elements may have used any of our builds. Put on one zero, their energies agreed within 0.13 meV per atom in nine of ten, but about one magnetic run in fifty ended in another state."}, "notes": ["A learned potential took the relaxation's first steps, and DFT finished it. No distortion of lower symmetry was looked for, except any that an order of spins or orbitals brings, so the crystal may be unstable against one.", "The hull is built from a list of measured and predicted phases of these elements, in the same method. Most of those were relaxed by a learned potential and then loosely by DFT, which in a few left the potential's cell as it was.", "The energies of the metals with a U, and of O₂, F₂ and Cl₂, each have a shift that is fitted to measured formation enthalpies.", "A label such as O1 counts that element's sites, in the structure's order.", "The formation energy is relative to bcc K, Co's fitted energy and O₂'s fitted energy.", "In our tests on oxides, the gap in r²SCAN with a U missed measured ones by 0.5 eV on average, and was about as often too wide as too narrow.", "r²SCAN+U can choose the wrong magnetic order, or give one to a crystal that really has none."], "caution": "Some of these results are doubtful; see the notes after them.", "structure": {"cell": {"a": 9.719, "b": 6.975, "c": 5.293}, "sites": [["K", "8g", 0.1607, 0.1539, 0.25], ["Co", "4c", 0, 0.5765, 0.25], ["O", "4c", 0, 0.8314, 0.25], ["O", "8e", 0.375, 0, 0]], "relaxed_in": "r²SCAN+U (U = 2.3 eV on Co)", "before_relaxation": {"source": "a calculated one from the Alexandria database", "space_group": "Cmcm", "cell": {"a": 9.894, "b": 7.056, "c": 5.357}, "sites": [["K", "8g", 0.161, 0.1539, 0.25], ["Co", "4c", 0, 0.577, 0.25], ["O", "4c", 0, 0.8305, 0.25], ["O", "8e", 0.3764, 0, 0]]}}, "values": {"formation_energy_eV_per_atom": -1.393, "energy_above_hull_meV_per_atom": 33, "band_gap_eV": 1.0, "gap_is_direct": true, "least_direct_gap_eV": 1.0, "density_g_per_cm3": 3.43, "volume_Å3_per_atom": 14.95, "magnetic_order": "antiferromagnetic", "kind_of_order_is_decided_in_this_method": true, "net_moment_μB_per_formula_unit": 0.0, "dimensions_of_bonding": 3, "is_polar": false, "nearest_neighbours_Å": {"Co–O": 1.78, "K–O": 2.69}, "neighbours": {"K": "7 O at 2.69 to 3.08 Å [1 more O at 3.52 Å]", "Co": "5 O (1 at 1.78 and 4 at 1.87 Å) [CoO₅ square pyramid]", "O1": "1 Co at 1.78 Å and 6 K (2 at 2.74 and 4 at 3.08 Å)", "O2": "2 Co at 1.87 Å (99° apart) and 4 K (2 at 2.69 and 2 at 2.77 Å)"}, "shortest_distances_of_other_pairs_Å": {"Co–Co": 2.85, "K–K": 3.12, "K–Co": 3.34}, "lowest_mixture_of_other_formulas": [{"formula": "K6Co2O7", "space_group": "P2_1/c", "share_of_atoms": 0.682, "formation_energy_eV_per_atom": -1.456, "structure_is_from": "the Materials Project"}, {"formula": "K3Co5O10", "space_group": "P1", "share_of_atoms": 0.273, "formation_energy_eV_per_atom": -1.373, "structure_is_from": "our own calculations"}, {"formula": "KO2", "space_group": "Immm", "share_of_atoms": 0.045, "formation_energy_eV_per_atom": -1.043, "structure_is_by_analogy": true}], "energy_above_that_mixture_meV_per_atom": 21}, "notes_on_the_results": {"notes": ["Through its 5 O, Co shares edges with 2 Co. That count leaves out K.", "The crystal lies 33 meV per atom above another structure of this formula, one from Alexandria in space group Cmce. That structure has a formation energy of −1.427 eV per atom and 16.9 Å³ per atom, and is listed with 24 atoms in its primitive cell. On its own mesh of k-points, that structure's gap is 1.8 eV in r²SCAN+U (a full calculation may find another magnetic order, and a gap that differs by about 1 eV).", "The relaxed crystal is itself among the listed phases, one built by analogy with a form of Rb₂CoO₃.", "Occupations of the d shells' natural orbitals, out of 1 for each spin, with U = 2.3 eV on Co: Co, majority 1.00 × 3, 0.99, 0.65 and minority 1.00, 0.43, 0.34, 0.33, 0.31.", "The electrons with a U may settle in several states, and this is the lowest that a search found in this cell.", "The band gap is direct, at the zone-boundary point k = (0.5, 0.5, 0.5). The valence bands are as high at a point near k = (0.01, 0.6, 0.5), to within 0.01 eV. The conduction bands are as low at the zone-boundary point k = (0, 0, 0.5), to within 0.01 eV. Here k is in the reciprocal axes of the conventional cell."]}, "run_times": {"relaxation_and_ground_state": ["The learned potential PET-OMat, first guess at the structure, which DFT may not use (12 atoms): 8 s on 4 vCPUs (AMD EPYC).", "r²SCAN+U single point (12 atoms, 75 k-points, spin-polarised): 38 s on 4 vCPUs (Intel Xeon).", "r²SCAN+U search for the lowest filling of the orbitals, 2 runs (12 atoms, 3×3×3 k-mesh, spin-polarised, light settings): 19 to 39 s each on 4 vCPUs (Intel Xeon).", "r²SCAN+U single point, 11 runs: from 12 s (12 atoms, 96 k-points, light settings) to 40 s (12 atoms, 36 k-points, spin-polarised, light settings) on 4 vCPUs (Intel Xeon), summing to 4.9 min.", "r²SCAN+U single point, 8 runs (spin-polarised): from 11 s (24 atoms, 48 k-points, light settings) to 32 s (12 atoms, 240 k-points) on 16 vCPUs (Intel Xeon), summing to 2.4 min.", "r²SCAN+U relaxation (12 atoms, 96 k-points, spin-polarised, 5 steps): 16 s on 16 vCPUs (Intel Xeon).", "r²SCAN+U single point with band energies, 2 runs (12 atoms, 240 k-points, spin-polarised): 19 s (bands at 22 k-points) and 32 s (bands at 72 k-points) on 16 vCPUs (Intel Xeon).", "Together these used 83 vCPU-minutes."]}}